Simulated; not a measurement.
{"formula": "BaBiAuTe3", "space_group": "P2_1/m", "property": "refractive index and optical absorption", "method": {"name": "r²SCAN+rVV10 by independent particles, moved to HSE06's gap, without excitons, local fields, phonons or spin–orbit coupling", "program": "dft", "known_error": "In our test on PbTe, whose gap spin–orbit coupling nearly closes, this method falsely made it a solar cell of 28% efficiency."}, "notes": ["If p, d or f levels of Bi, Au and Te form a band edge, spin–orbit coupling mixes them, which can brighten a weak or forbidden transition, though not one that parity forbids, and can shrink the spread between polarisations.", "The onsets share the error of HSE06's gap. In our tests on 56 compounds of Tl, Pb or Bi, HSE06 without spin–orbit coupling missed the measured gap by 0.5 eV on average, and was usually too wide.", "Coordinates of k are in the reciprocal axes of the conventional cell.", "The remaining notes are on the crystal's structure and ground state.", "Without spin–orbit coupling, the gap in r²SCAN+rVV10 of a compound of Pb, Bi or Po can be far wider than the real one, as it is in PbTe and Bi₂Te₃.", "With spin–orbit coupling a gap in r²SCAN+rVV10 is usually too narrow, so it needn't be nearer the real one than the gap without."], "caution": "Some of these results are doubtful; see the notes after them.", "values": {"refractive_index_at_long_wavelengths": 3.49, "electronic_permittivity": 12.2, "refractive_index_at_589_nm": 4.55, "refractive_index_at_589_nm_by_polarisation": {"at 12° from a": 4.19, "along b": 4.6, "at 25° from c": 4.84}, "birefringence_at_long_wavelengths": 0.222, "birefringence_at_589_nm": 0.652, "abbe_number": null, "onset_of_direct_absorption_at_1_per_μm_eV": 1.51, "onset_above_band_gap_eV": 0.56, "onset_of_direct_absorption_at_10_per_μm_eV": 2.07, "direct_absorption_at_589_nm_per_μm": 11, "efficiency_of_an_ideal_solar_cell_0.5_μm_thick_by_direct_absorption_percent": 20.3}, "structure": {"cell": {"a": 9.251, "b": 4.527, "c": 9.93, "beta": 102.3}, "sites": [["Ba", "2e", 0.1745, 0.25, 0.2578], ["Bi", "2e", 0.665, 0.25, 0.1468], ["Au", "2e", 0.0687, 0.25, 0.5772], ["Te", "2e", 0.1093, 0.25, 0.8765], ["Te", "2e", 0.5643, 0.25, 0.8288], ["Te", "2e", 0.7533, 0.25, 0.4698]], "relaxed_in": "r²SCAN+rVV10", "starting_structure": "a calculated one from the Alexandria database"}, "ground_state": {"method": "r²SCAN+rVV10", "program": "dft", "energy_above_hull_meV_per_atom": 49, "magnetic_order": "none"}, "notes_on_the_results": {"notes": ["Spin–orbit coupling takes much of HSE06's gap, so this spectrum, which lacks it, may be far from the real one.", "Every transition is moved up by 0.31 eV, which makes the least direct gap 1.04 eV, as in HSE06. The band gap in HSE06 is 0.95 eV, and without phonons nothing is absorbed between the two.", "The transition across r²SCAN+rVV10's least direct gap, at the zone-boundary point k = (0.5, 0, 0), is weak: its Kane energy 2|p|²/m is 0.03 eV, as a mean over polarisations. The first transition at that point whose mean Kane energy is 1 eV or more lies 1.16 eV higher.", "Direct absorption that is under 1 per μm, but can still matter in a thick piece, begins at the least direct gap of 1.04 eV.", "Some polarisation reaches 1 per μm at 1.16 eV, and at 1.74 eV all of them do, a spread of 0.58 eV. The first polarisation lies along b and the last at 12° from c, 90° apart. In between, the strongest absorption falls back to 1.1 per μm, at 1.44 eV.", "Up to 8 eV, the mean ε₂, smoothed, has a peak of 23 at 3.6 eV.", "Light of 589 nm lies above the direct gap, so the index there is the real part of a complex one, which we haven't tested and which can change fast with the wavelength. The mean index rises by 0.4559 from 656 to 486 nm, for an Abbe number of 7.8, which doesn't count, since the crystal absorbs at or near those wavelengths.", "Sunlight (AM1.5G) offers 50.8 mA/cm² above the band gap of 0.95 eV, of which a film 500 nm thick on a mirror, with no reflection at its front, absorbs 33.8 by direct transitions. With only the radiative loss of a perfect absorber with that gap, a film's efficiency would be 20.3%.", "Spin–orbit coupling, which is left out, narrows the least direct gap by 0.73 eV, and may move the onsets by as much. A solar cell's efficiency could be far from this one.", "Spin–orbit coupling may invert these bands, which would make this spectrum's edge false."]}, "run_times": {"this_property": ["HSE06 single point with band energies (12 atoms, 48 k-points, bands at 2 k-points): 26 s on 32 vCPUs (AMD EPYC).", "r²SCAN+rVV10 single point with independent-particle optics, 2 runs (12 atoms, 80 k-points): 16 s (1 k-point for the optics, 31 empty bands) and 5.3 min (80 empty bands) on 16 vCPUs (AMD EPYC).", "Together these used 1.7 vCPU-hours."]}}